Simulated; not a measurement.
{"formula": "K2BaNb2O7", "space_group": "I4/mmm", "property": "orbital make-up of the electronic states", "method": {"name": "r²SCAN, with Löwdin's projections of the states", "program": "our DFT code", "known_error": "In our tests on 61 crystals, our DFT code and VASP agreed within 0.05 eV on a centre and 1 point on a share nine times in ten, but another choice of orbitals often changes a share by 10 to 60% of itself, and typically moves a centre by 0.1 eV, or by 0.3 for an early metal's d and 0.7 for a metal's p."}, "notes": ["Our DFT code projects the states on free atoms' orbitals, made orthogonal by Löwdin's method, and our own script averages over energy, so counts and shares are approximate.", "A shell's centre is the mean energy of the middle 80% of its filled states, over all its element's atoms, and its marks are the means around their 10% and 90% points. Its count includes its share of the bonds, so a formally empty shell has one too.", "What a shell has below the lowest energy that is counted, as in the 2s bands of N, O and F, is left out, so its count can be short.", "Energies are from the valence-band top, and states are counted down to −12 eV, or −17 for K 3p and Ba 5p. A shell may have gaps between its marks, so its centre is a mean and needn't be a level. Weight in a distant band can pull a mark far out, and the centre too.", "The shares of the highest filled and the lowest empty state are means over any states that are degenerate with them. Those within 0.3 eV can differ, since a flatter band nearby can outweigh that state.", "The rest of the states lies in shells that aren't named, such as most elements' outer s, or in no orbital, as between the atoms. Most metals' empty p shells aren't projected on, so their neighbours' counts and shares take in part of that weight.", "The empty d shell of Ba is projected on for the shares, and not for the counts.", "The d shell of Ba is wide enough to take in part of the neighbours' states, so its weight in the filled states can be too high.", "These states are calculated without spin–orbit coupling, which would split Ba 5p.", "The remaining notes are on the crystal's structure and ground state.", "The gap in r²SCAN is typically 20 to 30% too narrow, by our tests."], "values": {"filled_shells": {"K 3p": {"electrons_per_atom": 6.0, "centre_eV": -11.95, "lower_mark_eV": -12.1, "upper_mark_eV": -11.9}, "Ba 5p": {"electrons_per_atom": 5.9, "centre_eV": -10.12, "lower_mark_eV": -10.4, "upper_mark_eV": -8.2}, "Nb 4d": {"electrons_per_atom": 2.6, "centre_eV": -3.51, "lower_mark_eV": -5.0, "upper_mark_eV": -2.2}, "O 2p": {"electrons_per_atom": 5.0, "centre_eV": -2.08, "lower_mark_eV": -4.2, "upper_mark_eV": -0.6}}, "shares_within_0.3_eV_of_the_valence_band_top_percent": {"O 2p": 96, "Ba 5d": 1, "Nb 4d": 1, "the rest": 2}, "shares_within_0.3_eV_of_the_conduction_band_bottom_percent": {"Nb 4d": 95, "O 2p": 4, "Ba 5d": 1, "the rest": 1}, "shares_of_the_highest_filled_state_percent": {"O 2p": 97, "the rest": 2}, "shares_of_the_lowest_empty_state_percent": {"Nb 4d": 98, "Ba 5d": 2}}, "structure": {"cell": {"a": 4.025, "c": 21.872}, "sites": [["K", "4e", 0, 0, 0.1919], ["Ba", "2a", 0, 0, 0], ["Nb", "4e", 0, 0, 0.4006], ["O", "2b", 0, 0, 0.5], ["O", "4e", 0, 0, 0.3168], ["O", "8g", 0, 0.5, 0.0922]], "relaxed_in": "r²SCAN", "starting_structure": "a calculated one, made by putting other elements into a structure from the Materials Project or the Crystallography Open Database and relaxing it with the learned potential PET-OMat"}, "ground_state": {"method": "r²SCAN", "program": "our DFT code", "energy_above_hull_meV_per_atom": 0, "magnetic_order": "none"}, "notes_on_the_results": {"notes": ["The highest energy at which K 3p holds most of the states is −11.82 eV, and the next band begins 1.30 eV above that. The highest energy at which Ba 5p holds most of the states is −9.87 eV, and the next band begins 4.40 eV above that."]}, "run_times": {"this_property": ["Our DFT code, r²SCAN single point with density of states, 2 runs (12 atoms, 7×7×7 k-mesh, 14×14×14 k-mesh for the density of states): 12 to 16 s each on 16 vCPUs (AMD EPYC).", "Of these, the runs added for the analysis of the shells (methods run: r²SCAN) used 4.3 vCPU-minutes.", "Of these, the runs added for the analysis of the band edges (methods run: r²SCAN) used 3.2 vCPU-minutes.", "A calculation may also rest on runs that weren't added for it."]}}